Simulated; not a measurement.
{"formula": "MgMoO4·H2O", "space_group": "P-1", "property": "Seebeck coefficient against doping and temperature", "of": {"carriers": "electrons"}, "method": {"name": "Boltzmann equation at a constant relaxation time, on r²SCAN's bands with spin–orbit coupling", "program": "The DFT code and BoltzTraP2 26.3.1", "known_error": "In our only tests with gaps over 1 eV in r²SCAN, on three oxides and TiCoSb, whose gaps reach 2.2 eV, it fell short of all 14 measured coefficients, typically by a third."}, "notes": ["BoltzTraP2 interpolated the bands from 106 k-points that symmetry leaves distinct, and misses further points near the edges by about 2 meV.", "Each mass is that of one parabolic band with as many electrons and the same conductivity or Seebeck coefficient.", "The values without an axis are for grains of all orientations side by side. In so low a symmetry the axes are the conductivity's principal ones, which are found anew at each doping and temperature.", "While one sign of carrier conducts, the coefficient depends on how the relaxation time changes with energy, and not on its length. The second set of values has scattering in proportion to the density of states, which in doped crystals missed measurements by more, nearly always falling short, and sometimes had the wrong sign.", "Doping only moves the Fermi level in the static crystal's bands, which is crude at 10²¹ per cm³. Phonon drag and polarons are left out, and whether the crystal can be so doped or so heated isn't calculated.", "The remaining notes are on the crystal's structure and ground state.", "In a wide-gap oxide of Ti, V, Nb, Ta, Mo or W, the gap in r²SCAN is typically 0 to 15% below the measured edge of absorption, by our tests."], "caution": "Some of these results are doubtful; see the notes after them.", "values": {"net_doping_per_cm3": [1e+18, 1e+19, 1e+20, 1e+21], "seebeck_coefficient_microvolt_per_K": {"300 K": [-708, -510, -313, -130], "600 K": [-788, -589, -391, -197], "900 K": [-833, -634, -436, -240]}, "seebeck_coefficient_with_scattering_by_density_of_states_microvolt_per_K": {"300 K": [-650, -452, -254, -67], "600 K": [-736, -538, -339, -144], "900 K": [-790, -591, -393, -197]}, "seebeck_coefficient_by_axis_microvolt_per_K": {"best conducting": {"300 K": [-700, -502, -305, -121], "600 K": [-778, -579, -381, -186], "900 K": [-826, -627, -429, -233]}, "second": {"300 K": [-713, -514, -318, -137], "600 K": [-790, -592, -394, -198], "900 K": [-828, -630, -432, -234]}, "third": {"300 K": [-731, -533, -335, -149], "600 K": [-820, -621, -424, -231], "900 K": [-865, -667, -469, -273]}}, "conductivity_over_relaxation_time_1e18_per_ohm_m_s": {"300 K": [0.0049, 0.048, 0.47, 3.8], "600 K": [0.0025, 0.025, 0.25, 2.2], "900 K": [0.0016, 0.016, 0.16, 1.5]}, "conductivity_over_relaxation_time_by_axis_1e18_per_ohm_m_s": {"best conducting": {"300 K": [0.0081, 0.08, 0.78, 6.1], "600 K": [0.0039, 0.039, 0.38, 3.3], "900 K": [0.0024, 0.024, 0.24, 2.1]}, "second": {"300 K": [0.0049, 0.049, 0.48, 3.9], "600 K": [0.0027, 0.027, 0.26, 2.3], "900 K": [0.0017, 0.017, 0.17, 1.5]}, "third": {"300 K": [0.0016, 0.016, 0.16, 1.4], "600 K": [0.001, 0.01, 0.1, 0.93], "900 K": [0.00076, 0.0076, 0.075, 0.72]}}, "fermi_level_above_the_conduction_band_bottom_eV": {"300 K": [-0.16, -0.1, -0.04, 0.04], "600 K": [-0.38, -0.26, -0.14, -0.02], "900 K": [-0.63, -0.45, -0.27, -0.09]}, "conductivity_mass_in_electron_masses": {"300 K": [5.8, 5.8, 6.0, 7.4], "600 K": [11, 11, 11, 13], "900 K": [18, 18, 18, 19]}, "seebeck_mass_in_electron_masses": {"300 K": [5.3, 5.3, 5.2, 5.0], "600 K": [4.9, 4.9, 4.9, 4.7], "900 K": [4.6, 4.6, 4.6, 4.5]}, "highest_power_factor_over_relaxation_time_1e10_W_per_m_K2_s": {"300 K": 7.1, "600 K": 8.4, "900 K": 8.4}, "doping_at_that_power_factor_per_cm3": {"300 K": 5e+20, "600 K": 1e+21, "900 K": 1e+21}, "seebeck_coefficient_at_that_power_factor_microvolt_per_K": {"300 K": -178, "600 K": -197, "900 K": -240}, "gap_of_these_bands_eV": 4.58}, "structure": {"cell": {"a": 5.656, "b": 5.832, "c": 6.889, "alpha": 100.8, "beta": 95.12, "gamma": 106.34}, "sites": [["Mg", "2i", 0.1405, 0.2092, 0.1937], ["Mo", "2i", 0.2449, 0.3787, 0.7489], ["O", "2i", 0.1202, 0.1386, 0.8758], ["O", "2i", 0.1428, 0.2687, 0.4944], ["O", "2i", 0.1425, 0.6342, 0.8303], ["O", "2i", 0.4085, 0.0295, 0.2173], ["O", "2i", 0.4243, 0.5292, 0.2066], ["H", "2i", 0.3691, 0.8525, 0.1895], ["H", "2i", 0.424, 0.9057, 0.8126]], "relaxed_in": "r²SCAN", "starting_structure": "a measured one from the Crystallography Open Database"}, "ground_state": {"method": "r²SCAN", "program": "dft", "energy_above_hull_meV_per_atom": 0, "magnetic_order": "none"}, "notes_on_the_results": {"notes": ["The electrons are so heavy that they may hop rather than move in bands, which the calculation assumes.", "The bands have a gap of 4.58 eV, against a gap of 4.58 eV without spin–orbit coupling.", "Within 0.3 eV of their bottom, the conduction bands have minima at the zone-boundary point k = (0.5, −0.5, 0) (one valley), at the zone-boundary point k = (0.5, 0, −0.5) (one valley, 0.15 eV higher), at a point near k = (−0.51, 0.01, 0.33) (2 valleys, 0.20 eV higher), at the zone-boundary point k = (0, 0.5, 0) (one valley, 0.23 eV higher) and further off at other points. Here k is in the reciprocal axes of the conventional cell. Valleys with a barrier of under 15 meV between them count as one.", "The highest power factor is sought among the dopings of 10¹⁷ to 10²¹ per cm³ that give the coefficient the carriers' own sign, and leave the Fermi level within 0.5 eV of the gap. At 600 and 900 K it is still rising at one of those limits."]}, "run_times": {"this_property": ["r²SCAN+SOC single point with band energies, 2 runs (18 atoms, 48 k-points): 14 s (bands at 40 k-points) and 26 s (bands at 106 k-points) on 16 vCPUs (AMD EPYC).", "BoltzTraP2, band interpolation and Boltzmann transport (18 atoms, 16 bands, 106 irreducible k-points): 6 s on 4 vCPUs (AMD EPYC).", "BoltzTraP2, band interpolation and search for valleys (18 atoms, 16 bands, 106 irreducible k-points): 2 s on 4 vCPUs (AMD EPYC).", "Together these used 11 vCPU-minutes."]}}